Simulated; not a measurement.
{"formula": "CaTiTeO6", "space_group": "P312", "property": "point defect", "of": {"defect": "Te on Ti's site"}, "method": {"name": "r²SCAN supercell at one k-point, searched from several starting structures in PBEsol, relaxed in VASP, given its energies by single points in our DFT code, corrected for its size, and set against HSE06's band edges", "program": "VASP 6.6.1 for the supercells' structures, with our DFT code for their energies, our DFT code for the band edges and the permittivity, and pydefect 0.10.1 for the correction", "known_error": "This sort of defect wasn't checked systematically, but donors' levels deeper than 0.1 eV were 0.4 eV from measured ones on average, and anion vacancies' 0.6 eV; formation energies were 0.5 eV off for Schottky and Frenkel pairs, nearly all in halides, and a like calculation of neutral oxygen vacancies was 0.8 eV off. All those tests but the oxygen vacancies' had VASP's energies for the supercells, and not our DFT code's. The cells weren't relaxed again in our DFT code, which would usually change the energies only slightly. A capture's relaxation and emission peak are more sensitive to that."}, "notes": ["Charges from +2 to 0 were calculated, in a supercell of 72 atoms whose images lie 10.0 Å apart. There, at one mean-value k-point, away from Γ, VASP relaxed ten defect structures with PBEsol, and then, with r²SCAN, the best at each charge that the defect held. A relaxation stops, often at its first step in the second functional, once it is predicted to gain under 4 meV more in the first or 8 meV in the second, and that gain is counted. One that runs out of steps may have up to 50 meV left. The size correction (after Kumagai and Oba) uses a static permittivity of 9.3 to 15.8 by axis.", "Only the nearest neighbours are listed, so longer bonds may be left out. In such a compound of Ti, HSE06's gap may be too wide as well as too narrow, and the levels' depths err with it. The edges' error also passes into the formation energies of charged states, and of those with a shallow or localised carrier.", "The remaining notes are on the crystal's structure and ground state.", "In a wide-gap oxide of Ti, V, Nb, Ta, Mo or W, the gap in r²SCAN is typically 0 to 15% below the measured edge of absorption, by our tests."], "caution": "Some of these results are doubtful; see the notes after them.", "structure": {"cell": {"a": 5.16, "c": 5.007}, "sites": [["Ca", "1a", 0, 0, 0], ["Ti", "1d", "1/3", "2/3", 0.5], ["Te", "1f", "2/3", "1/3", 0.5], ["O", "6l", 0.3758, 0.0061, 0.7131]], "relaxed_in": "r²SCAN", "starting_structure": "a calculated one, made by putting other elements into a structure from the Materials Project or the Crystallography Open Database and relaxing it with the learned potential PET-OMat"}, "values": {"host_band_gap_eV": 4.29, "stable_charges": [2, 0], "further_charges_may_be_stable": true, "transition_levels": [{"charges": "+2/0", "above_valence_band_eV": 3.02, "below_conduction_band_eV": 1.28}], "formation_energy_with_fermi_level_at_valence_band_top_eV": {"+2": -4.49, "+1": -1.3, "0": 1.55}, "formation_energy_with_fermi_level_in_mid_gap_eV": -0.19, "growth_for_these_energies": {"favours_the_defect": "most", "chemical_potentials_from_elements_at_0_K_eV": {"Te": -1.03, "Ti": -7.86}, "in_equilibrium_with": ["O₂ gas at 1000 K and 1 bar", "solid CaTe₂O₅ from the Materials Project"]}, "opposite_growth": {"chemical_potentials_from_elements_at_0_K_eV": {"Te": -1.41, "Ti": -7.78}, "in_equilibrium_with": ["O₂ gas at 1000 K and 1 bar", "solid CaTi₂O₅ (structure by analogy)"], "adds_to_formation_energy_eV": 0.47}, "capture_of_a_carrier": {"charge_before": 0, "captures": "hole", "zero_phonon_line_eV": 2.85, "relaxation_energy_eV": 1.14, "mean_phonon_energy_meV": 61, "huang_rhys_factor": null, "classical_barrier_to_nonradiative_capture_eV": 0.65, "emission_peak_if_radiative_eV": 1.72, "emission_width_at_300_K_eV": 0.68}}, "ground_state": {"method": "r²SCAN", "program": "our DFT code", "energy_above_hull_meV_per_atom": 0, "magnetic_order": "none"}, "notes_on_the_results": {"notes": ["Aligned by the mean electrostatic potential, HSE06's valence-band top lies 0.78 eV below r²SCAN's, and its conduction-band bottom 0.46 eV above r²SCAN's, whose gap is 3.06 eV with the supercell's settings. These values leave out spin–orbit coupling, which hardly changes the ground state's gap. Unless it is said below, a deep level stays put while those edges move, so its depth changes by that edge's shift.", "The formation energies and levels are from single points in our DFT code with r²SCAN, at the same k-point, on the structures that VASP relaxed: the perfect cell's and the defect's at charges of +2, +1 and 0. The elements' energies are our DFT code's too, as the chemical potentials are. The structures, the spins, the orbitals that decide which states count and the relaxation that follows a capture are VASP's. So are r²SCAN's own gap and band edges above, and the energy by which the perfect crystal traps a carrier, which therefore compares only roughly with the energies here.", "The level (+2/0) takes more than one electron at once (negative U), and there the charge +1 lies 0.17 eV higher.", "At a charge of +2, it has 6 O at 1.92 Å, where Ti had 6 O at 1.97 Å. At a charge of 0, it has 6 O at 2.05 to 2.22 Å, where Ti had 6 O at 1.97 Å, and lies 0.3 Å off the site.", "At a charge of 0 the defect can capture a hole from the valence-band top, which frees 2.85 eV. The atoms then move, by 5.3 amu^½ Å in mass-weighted distance, and give 1.14 eV to phonons, so the emission peaks at 1.72 eV. Of that relaxation, 0.35 eV is the correction for the cell's size, mostly for the ions' polarisation beyond it. The motion and its forces are only those within the cell. By the forces that set off that motion, the phonons' mean energy is 61 meV, and so the Huang–Rhys factor is 19. That makes the band 0.62 eV wide at half its height in the cold, and 0.68 eV at 300 K. The two states' parabolas cross 0.65 eV up, which is the classical barrier to capture without light. Any error in HSE06's gap passes into these energies. This capture is at the level (+1/0), 2.85 eV above the valence-band top and 1.44 eV below the conduction-band bottom. That isn't among the levels above, since the state at a charge of +1 misses being stable by 0.17 eV where it comes nearest. In that state, with one unpaired electron and 91% of the atoms' spin on one Te and six O, it has 6 O at 2.04 Å, where Ti had 6 O at 1.97 Å. Stiff modes rule the phonons' mean energy, and far softer ones the atoms' motion, so that Huang–Rhys factor can't be trusted. The hole is taken from its band's edge, though by this method it first traps itself in this crystal, by 0.71 eV, which would lower the zero-phonon line by as much. In our tests in GaN, this method's emission peaks were 0.15 to 0.9 eV too low.", "No run was made at a negative charge, since the search stops where PBEsol shows no level of the defect's own for more electrons, so such a state isn't ruled out.", "O₂ is taken as no richer than at 1000 K and 1 bar, and all else is at 0 K. With the Fermi level less than 2.24 eV above the valence-band top its energy is below zero, so it would form until it had pushed the Fermi level back."]}, "run_times": {"this_property": ["Our DFT code, r²SCAN single point (9 atoms, 96 k-points): 6 s on 4 vCPUs (AMD EPYC).", "Our DFT code, HSE06 single point with band energies (9 atoms, 4×4×4 k-mesh, bands at 2 k-points): 20 s on 16 vCPUs (AMD EPYC).", "Our DFT code, r²SCAN single point with band energies (9 atoms, 6×6×6 k-mesh, bands at 4 k-points): 8 s on 4 vCPUs (AMD EPYC).", "Our DFT code, r²SCAN DFPT Γ-point phonons, permittivity and Born charges with their ground state (9 atoms, 96 k-points, further k-points of its own for the field's response): 18 s on 16 vCPUs (AMD EPYC).", "pydefect, finite-size charge corrections, 10 runs: 2 to 4 s each on 4 vCPUs (Intel Xeon), summing to 26 s.", "Our DFT code, r²SCAN single point, 4 runs (72 atoms, 1 k-point): from 22 s to 43 s (charged cell) on 4 vCPUs (Intel Xeon), summing to 2.5 min.", "Its runs, timed or not, include those on the perfect crystal, and any on an element, but not those behind its hull of competing phases."]}}